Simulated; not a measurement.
{"formula": "Mn3SiC", "space_group": "Cmcm", "property": "electric field gradients and quadrupole couplings", "method": {"name": "r²SCAN", "program": "dft", "known_error": "In our tests on 74 crystals, none a known magnet or with a U, 83 quadrupole couplings lay typically 10% from the measured ones, but small ones can be far off, and in four salts with nearly degenerate d orbitals Fe's Mössbauer splittings were mostly 1.6 to 3 times too large."}, "notes": ["The gradients are for atoms at rest. Vzz is the tensor's principal value of largest size. A coupling is the size of eQVzz/h, for the isotope's tabulated quadrupole moment Q (Stone, IAEA, INDC(NDS)-0833, 2021). A site's number counts its element's sites in the structure's order.", "The gradients are those of the magnetic state, whose order, uneven filling of the orbitals or slight distortion can give a site a gradient or an asymmetry that the structure's symmetry forbids. Where it makes a site's atoms differ, the largest is given. An NQR line leaves out the hyperfine field of that order, which would split it.", "The remaining notes are on the crystal's structure and ground state.", "r²SCAN can give a metal moments that are too large, or that the real one lacks, and can choose the wrong order."], "caution": "Some of these results are doubtful; see the notes after them.", "values": {"sites": {"Mn1": {"Vzz_1e21_V_per_m2": -5.5, "asymmetry": 0.89, "Vzz_axis": "along c", "isotope": "55Mn", "quadrupole_coupling_size_MHz": 43.9, "highest_NQR_line_MHz": 11.8}, "Mn2": {"Vzz_1e21_V_per_m2": 1.85, "asymmetry": 0.39, "Vzz_axis": "at 84° to its shortest bond (to C)", "isotope": "55Mn", "quadrupole_coupling_size_MHz": 14.8, "highest_NQR_line_MHz": 4.32}, "Si": {"Vzz_1e21_V_per_m2": 2.78, "asymmetry": 0.63}, "C": {"Vzz_1e21_V_per_m2": -0.69, "asymmetry": 0.44}}}, "structure": {"cell": {"a": 2.898, "b": 9.942, "c": 7.57}, "sites": [["Mn", "4c", 0, 0.0494, 0.25], ["Mn", "8f", 0, 0.3656, 0.0403], ["Si", "4c", 0, 0.7473, 0.25], ["C", "4a", 0, 0, 0]], "relaxed_in": "r²SCAN", "starting_structure": "a calculated one, made by putting other elements into a structure from the Materials Project or the Crystallography Open Database and relaxing it with the learned potential PET-OMat"}, "ground_state": {"method": "r²SCAN", "program": "dft", "energy_above_hull_meV_per_atom": 0, "magnetic_order": "ferromagnetic"}, "notes_on_the_results": {"notes": ["By Löwdin's projections, Mn1's d orbitals hold 5.81 electrons, and dxy + dx²−y² − (dxz + dyz)/2 − dz² is +0.11, with z along the axis of Vzz; Mn2's d orbitals hold 5.84 electrons, and dxy + dx²−y² − (dxz + dyz)/2 − dz² is −0.08, with z along the axis of Vzz. These counts move charge from anions to cations, so they compare only between sites with like neighbours, and to about 0.03 electron. A positive imbalance makes Vzz more positive, but uneven p orbitals, which aren't counted, often outweigh it.", "At Si and C, a coarser mesh of k-points may change the gradient by up to a quarter, or by 0.04 × 10²¹ V/m² where it is small.", "Where the asymmetry is near 1, Vzz's sign and axis say little."]}, "run_times": {"this_property": ["r²SCAN single point with electric field gradients, 2 runs (10 atoms, spin-polarised): 43 s (1,800 k-points) and 58 s (3,600 k-points) on 16 vCPUs (AMD EPYC).", "r²SCAN single point (10 atoms, 864 k-points, spin-polarised): 25 s on 16 vCPUs (AMD EPYC).", "Together these used 34 vCPU-minutes."]}}